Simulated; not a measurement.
{"formula": "AsTe", "space_group": "Fm-3m", "property": "surface energy and work function", "of": {"face": "(1 0 0)", "termination": "AsTe, with AsTe at 2.94 Å beneath it as cut"}, "method": {"name": "r²SCAN+rVV10 on a slab", "program": "dft", "known_error": "In our r²SCAN tests, work functions were 0.2 eV too low on average and up to 0.7 (37 faces of 16 crystals), and five elements' mean surface energies within 21% of measurement; compounds' are untested."}, "notes": ["The surface stress is rough: in our test on one face of a metal, it went from 0.8 to 1.9 N/m with the mesh and the thickness.", "The cut breaks 11.6 As–Te (2.94 Å) bonds per nm², for the two new faces together.", "The slab is bare and stoichiometric. A learned potential (PET-OMat) chose its cut and starting positions, from which r²SCAN+rVV10 relaxed it, with its middle held. A reconstruction may have been missed, and no other thickness was tried.", "The values leave out spin–orbit coupling.", "The remaining notes are on the crystal's structure and ground state.", "A real form can lie above another if it is made at high pressure or temperature. DFT can also misrank two forms, as r²SCAN puts rutile above anatase, and hcp Co above bcc."], "caution": "Some of these results are doubtful; see the notes after them.", "structure": {"cell": {"a": 5.875}, "sites": [["As", "4a", 0, 0, 0], ["Te", "4b", 0.5, 0.5, 0.5]], "relaxed_in": "r²SCAN+rVV10", "starting_structure": "a calculated one from the Materials Project", "slab": {"atoms": 10, "thickness_A": 14.7, "surface_cell": {"a": 4.15, "b": 4.15, "gamma": 90.0}}}, "values": {"surface_energy_J_per_m2": 0.38, "work_function_eV": 4.42, "tensile_surface_stress_averaged_over_directions_N_per_m": 0.3, "outer_atoms_move_out_from_slab_middle_A": {"Te": -0.06, "As": -0.13}}, "ground_state": {"method": "r²SCAN+rVV10", "program": "dft", "energy_above_hull_meV_per_atom": 125, "magnetic_order": "none"}, "notes_on_the_results": {"notes": ["The atoms of so soft a crystal can stay where the learned potential left them, with forces under the limit, so the outer atoms' moves are unsure.", "The remaining notes are on the crystal's structure and ground state.", "Another structure of this formula, one built by analogy with a form of SbTe, in space group P-3m1, whose strongest bonds, judged by their lengths, form layers, lies 88 meV per atom below the crystal."]}, "run_times": {"this_property": ["The learned potential PET-OMat, screening and relaxations of candidate slabs, 3 runs (at most 112 atoms): from 24 s (1 face) to 38 s (7 faces) on 16 vCPUs, summing to 91 s.", "r²SCAN+rVV10 relaxation in a fixed cell, 5 runs (cell with vacuum): from 20 s (10 atoms, 81 k-points, 4 steps) to 3.3 min (32 atoms, 35 k-points, 6 steps) on 16 vCPUs (AMD EPYC), summing to 9.7 min.", "r²SCAN+rVV10 single point, 5 runs: from 12 s (2 atoms, 3,887 k-points) to 1.7 min (4 atoms, 2,240 k-points) on 4 vCPUs (AMD EPYC), summing to 3.8 min.", "r²SCAN+rVV10 single point, 4 runs (cell with vacuum): from 17 s (16 atoms, 130 k-points) to 1.8 min (20 atoms, 104 k-points) on 16 vCPUs, summing to 4.0 min.", "Together these used 4.3 vCPU-hours.", "These runs were for 5 cuts of its faces together."]}}